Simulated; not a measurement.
{"series": "Loss of CO from Mo(CO)ₙ as a neutral molecule, in the gas", "what_changes": "the number of ligands, n", "about": "These values are gathered from the members' own records, and the series may have further members that aren't given here. A pair of members is compared in the methods that have both. The methods disagree on it if two put it in opposite orders, each by more than any stated margin, and it's otherwise too close to tell if one is within that margin. Signs are counted likewise. A percentage is null where the mean size is within the margin. Agreement between methods doesn't show that they're right.", "quantities": [{"quantity": "the reaction's enthalpy at 298 K, in kJ/mol", "methods_and_checks": ["Single points, in Gaussian bases, on PBE0-D3(BJ) structures, with shared vibrational and spin–orbit terms. CCSD(T) is in a triple-zeta basis, with MP2's correction to quadruple zeta. A member may never have been made. The check that follows covers only the members that are marked as within it. On 25 measured binding enthalpies of neutral ligands (mostly CO on transition metals, and amines and ethers on group 13), ωB97M-V is off by a mean of 13 kJ/mol (12%), and misses the marks that were set beforehand."], "members": [{"member": "Mo(CO)6", "note": "It's within the check.", "ωB97M-V": 154.9, "PBE0-D3(BJ)": 170.3, "r²SCAN-D4": 170.4, "ωB97M(2)": 167.1, "CCSD(T)": 159.4}, {"member": "Mo(CO)5", "note": "It's within the check.", "ωB97M-V": 146.6, "PBE0-D3(BJ)": 164.5, "r²SCAN-D4": 167.2, "ωB97M(2)": 157.4, "CCSD(T)": 149.6}, {"member": "Mo(CO)3", "note": "It's within the check.", "ωB97M-V": 231.1, "PBE0-D3(BJ)": 263.7, "r²SCAN-D4": 273.5, "ωB97M(2)": 254.8, "CCSD(T)": 247.6}], "agreement": {"margin": 4.0, "all methods": {"on_each_member's_sign": {"agree": 3, "disagree": 0}, "on_each_pair's_order": {"agree": 2, "disagree": 0, "too_close_to_tell": 1}}, "PBE0-D3(BJ) against ωB97M-V": {"on_each_member's_sign": {"agree": 3, "disagree": 0}, "on_each_pair's_order": {"agree": 3, "disagree": 0}, "mean_difference": 22.0, "mean_absolute_difference_as_percent_of_the_mean_size": 12.4, "mean_absolute_difference_in_changes_between_members_as_percent_of_their_mean_size": 20.4}, "r²SCAN-D4 against ωB97M-V": {"on_each_member's_sign": {"agree": 3, "disagree": 0}, "on_each_pair's_order": {"agree": 2, "disagree": 0, "too_close_to_tell": 1}, "mean_difference": 26.2, "mean_absolute_difference_as_percent_of_the_mean_size": 14.7, "mean_absolute_difference_in_changes_between_members_as_percent_of_their_mean_size": 31.8}, "ωB97M(2) against ωB97M-V": {"on_each_member's_sign": {"agree": 3, "disagree": 0}, "on_each_pair's_order": {"agree": 3, "disagree": 0}, "mean_difference": 15.6, "mean_absolute_difference_as_percent_of_the_mean_size": 8.8, "mean_absolute_difference_in_changes_between_members_as_percent_of_their_mean_size": 15.3}, "CCSD(T) against ωB97M-V": {"on_each_member's_sign": {"agree": 3, "disagree": 0}, "on_each_pair's_order": {"agree": 3, "disagree": 0}, "mean_difference": 8.0, "mean_absolute_difference_as_percent_of_the_mean_size": 4.5, "mean_absolute_difference_in_changes_between_members_as_percent_of_their_mean_size": 16.0}}}, {"quantity": "the length of the bond that breaks, in Å", "methods_and_checks": ["Relaxed in PBE0-D3(BJ), in the DFT code. On 33 measured gas-phase bond lengths, PBE0-D3(BJ) is off by a mean of 0.009 Å (0.5%), and passes the marks that were set beforehand."], "members": [{"member": "Mo(CO)6", "PBE0-D3(BJ)": 2.051}, {"member": "Mo(CO)5", "PBE0-D3(BJ)": 2.046}, {"member": "Mo(CO)3", "PBE0-D3(BJ)": 1.895}]}]}